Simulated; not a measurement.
{"formula": "Mg2Rh3Al9", "space_group": "C2/c", "property": "orbital make-up of the electronic states", "method": {"name": "r²SCAN, with Löwdin's projections of the states", "program": "our DFT code", "known_error": "In our tests on 61 crystals, our DFT code and VASP agreed within 0.05 eV on a centre and 1 point on a share nine times in ten, but another choice of orbitals often changes a share by 10 to 60% of itself, and typically moves a centre by 0.1 eV, or by 0.3 for an early metal's d and 0.7 for a metal's p."}, "notes": ["Our DFT code projects the states on free atoms' orbitals, made orthogonal by Löwdin's method, and our own script averages over energy, so counts and shares are approximate.", "A shell's centre is the mean energy of the middle 80% of its filled states, over all its element's atoms, and its marks are the means around their 10% and 90% points. Its count includes its share of the bonds, so a formally empty shell has one too.", "Energies are from the Fermi level, and states are counted down to −12 eV, or −17 for Al 3p. A shell may have gaps between its marks, so its centre is a mean and needn't be a level. Weight in a distant band can pull a mark far out, and the centre too.", "Densities of states are of both spins, and are converged to about 5%, except beside narrow peaks and in dips. Those at the Fermi level are averaged over about 0.1 eV, so beside a steep edge they take in its tail.", "The rest of the states lies in shells that aren't named, such as most elements' outer s, or in no orbital, as between the atoms. Most metals' empty p shells aren't projected on, so their neighbours' counts and shares take in part of that weight."], "values": {"filled_shells": {"Rh 4d": {"electrons_per_atom": 8.6, "centre_eV": -3.25, "lower_mark_eV": -5.1, "upper_mark_eV": -1.5}, "Al 3p": {"electrons_per_atom": 2.3, "centre_eV": -3.78, "lower_mark_eV": -7.7, "upper_mark_eV": -0.7}}, "states_at_the_fermi_level_per_eV_per_atom": 0.32, "mean_states_per_eV_per_atom_in_ranges_from_the_fermi_level": {"−1.5 to 0 eV": 0.41, "−0.3 to 0 eV": 0.32, "0 to 0.3 eV": 0.28, "0 to 1.5 eV": 0.24}, "shares_at_the_fermi_level_percent": {"Al 3p": 60, "Rh 4d": 19, "the rest": 21}, "states_at_the_fermi_level_per_eV_per_atom_of_its_element": {"Rh 4d": 0.29, "Al 3p": 0.3}}, "structure": {"cell": {"a": 12.834, "b": 7.419, "c": 10.256, "beta": 113.59}, "sites": [["Mg", "8f", 0.1656, 0.0837, 0.2501], ["Rh", "4c", 0.25, 0.25, 0], ["Rh", "8f", 0.0863, 0.2394, 0.4977], ["Al", "4e", 0, 0.3684, 0.25], ["Al", "8f", 0.0597, 0.0859, 0.9287], ["Al", "8f", 0.1026, 0.4176, 0.0596], ["Al", "8f", 0.108, 0.3103, 0.7475], ["Al", "8f", 0.2262, 0.4177, 0.4281]], "relaxed_in": "r²SCAN", "starting_structure": "a calculated one from the Alexandria database"}, "ground_state": {"method": "r²SCAN", "program": "our DFT code", "energy_above_hull_meV_per_atom": 28, "magnetic_order": "none"}, "notes_on_the_results": {"notes": ["Within 1.5 eV of the Fermi level the density of states, per eV and atom and averaged over about 0.1 eV, is highest (0.57) at −1.35 eV. Within 1.5 eV of the Fermi level it is lowest (0.17) at +1.10 eV."]}, "run_times": {"this_property": ["Our DFT code, r²SCAN single point with density of states (28 atoms, 144 k-points, 847-point k-mesh for the density of states): 2.4 min on 16 vCPUs (Intel Xeon)."]}}